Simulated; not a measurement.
{"formula": "BaCO3", "space_group": "Pmmn", "property": "point defect", "of": {"defect": "interstitial O"}, "method": {"name": "DD-RSH-CAM supercell at one k-point, with the atoms held where r²SCAN left them after a search in PBEsol, and corrected for its size", "program": "VASP 6.6.1, with our DFT code for the band gap and the permittivities, and pydefect 0.10.1 for the correction"}, "notes": ["Charges from 0 to −2 were calculated, in a supercell of 80 atoms whose images lie 10.8 Å apart. There, at one mean-value k-point, away from Γ, VASP relaxed nine defect structures with PBEsol, and then, with r²SCAN, the best at each charge that the defect held. A relaxation stops, often at its first step in the second functional, once it is predicted to gain under 4 meV more in the first or 8 meV in the second, and that gain is counted. One that runs out of steps may have up to 50 meV left. The size correction (after Kumagai and Oba) uses a static permittivity of 10.7 to 15.8 by axis.", "Each charge's spin was chosen at a k-point that splits degenerate levels, and in PBEsol unless another came close there, so a higher one may be the true one. Only its likeliest places were calculated, so a lower one may have been missed. Only the nearest neighbours are listed, so longer bonds may be left out.", "The remaining notes are on the crystal's structure and ground state.", "The gap in r²SCAN is typically 20 to 30% too narrow, by our tests."], "caution": "Some of these results are doubtful; see the notes after them.", "values": {"host_band_gap_eV": 8.79, "stable_charges": [0, -1, -2], "further_charges_may_be_stable": true, "transition_levels": [{"charges": "0/-1", "above_valence_band_eV": 3.74, "below_conduction_band_eV": 5.06}, {"charges": "-1/-2", "above_valence_band_eV": 3.87, "below_conduction_band_eV": 4.92}]}, "structure": {"origin_choice": 2, "cell": {"a": 5.188, "b": 5.539, "c": 4.627}, "sites": [["Ba", "2a", 0.25, 0.25, 0.1226], ["C", "2b", 0.25, 0.75, 0.4952], ["O", "2b", 0.25, 0.75, 0.216], ["O", "4e", 0.25, 0.5486, 0.6342]], "relaxed_in": "r²SCAN", "starting_structure": "a calculated one from the Materials Cloud three-dimensional crystals database, as copied in the data set Massive Atomic Diversity"}, "ground_state": {"method": "r²SCAN", "program": "our DFT code", "energy_above_hull_meV_per_atom": 47, "magnetic_order": "none"}, "notes_on_the_results": {"notes": ["VASP then ran DD-RSH-CAM on three of the defect's structures and on the perfect cell, with the atoms held. Those are the states that were stable in r²SCAN or might become so, and the hybrid hasn't tested any other charge. The valence-band top is the perfect cell's highest level, moved by r²SCAN's step from its k-point to the true top, and the gap of 8.8 eV is DD-RSH-CAM's by our DFT code. DD-RSH-CAM's share of exact exchange falls from 100% at short range to 33% at long range, which is the inverse of the crystal's electronic permittivity, and is half way between at 0.3 Å.", "As the Fermi level rises through the gap, the defect's charge goes from 0 to −1, then −2. (0/−1) lies 3.74 eV above the valence-band top and 5.06 eV below the conduction-band bottom. (−1/−2) lies 3.87 eV above the valence-band top and 4.92 eV below the conduction-band bottom. No positive state was found to be stable in the gap.", "Counting from the valence-band top, the study from r²SCAN's energies, in HSE06's gap of 6.5 eV, has (0/−1) at 2.06 eV; (−1/−2) at 2.32 eV. That puts (0/−1) 4.42 eV and (−1/−2) 4.15 eV below HSE06's conduction-band bottom.", "At a charge of −2, it has 1 C at 1.37 Å, and one O atom has moved 1.2 Å away from it. At a charge of −1, with one unpaired electron and 93% of the atoms' spin on two O, it has 1 C at 1.41 Å, and one O atom has moved 1.0 Å away from it. At a charge of 0, it has 1 O at 1.46 Å.", "At a charge of 0, DD-RSH-CAM leaves a force of 1.7 eV/Å, net of any in the perfect cell, on an atom, so that state might gain up to some tenths of an eV by relaxing.", "No run was made at a positive charge, since the search stops where PBEsol shows no level of the defect's own for more holes, so such a state isn't ruled out.", "The charge −1 is stable by only 0.06 eV, which is within this method's error, so it may not be stable at all. In our tests on nine oxides of Zn, Cd or main-group metals, DD-RSH-CAM's gap was always wider than the measured one, by 0.7 eV on average. So this gap may be too wide, and levels may lie nearer one edge or both than is given.", "The remaining notes are on the crystal's structure and ground state.", "The crystal lies 47 meV per atom above another structure of this formula, a measured one (COD 9013804) in space group Pnma."], "on_the_method": {"known_error": "This sort of defect wasn't checked systematically, but donors' levels deeper than 0.1 eV were 0.4 eV from measured ones on average, and anion vacancies' 0.2 eV."}}, "run_times": {"this_property": ["Our DFT code, r²SCAN DFPT permittivity and Born charges with their ground state (10 atoms, 72 k-points, further k-points of its own for the field's response): 5 s on 16 vCPUs (AMD EPYC).", "Our DFT code, RPA@r²SCAN dielectric matrix at one q-point with its ground state (10 atoms, 4 k-points, 1,193 empty bands, 150 eV screening cutoff): 12 s on 16 vCPUs (AMD EPYC).", "Our DFT code, DD-RSH-CAM single point (10 atoms, 36 k-points): 14 s on 16 vCPUs (AMD EPYC).", "Our DFT code, DD-RSH-CAM's screened stand-in single point with band energies (10 atoms, 36 k-points, bands at 4 k-points): 31 s on 16 vCPUs (AMD EPYC).", "Our DFT code, r²SCAN single point (10 atoms, 72 k-points): 6 s on 4 vCPUs (AMD EPYC).", "Our DFT code, HSE06 single point with band energies (10 atoms, 36 k-points, bands at 4 k-points): 25 s on 16 vCPUs (AMD EPYC).", "Our DFT code, r²SCAN single point with band energies (10 atoms, 192 k-points, bands at 4 k-points): 10 s on 4 vCPUs (AMD EPYC).", "Our DFT code, r²SCAN DFPT Γ-point phonons, permittivity and Born charges with their ground state (10 atoms, 72 k-points, further k-points of its own for the field's response): 20 s on 16 vCPUs (AMD EPYC).", "pydefect, finite-size charge corrections, 9 runs: 2 to 3 s each on 4 vCPUs (AMD EPYC), summing to 21 s.", "Its runs, timed or not, include those on the perfect crystal, and the semilocal search for the defect's structures."]}}